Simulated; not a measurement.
{"film": "amorphous SiBCN with 8% H", "gas": "NH₃", "bond": "B–C", "reaction": "B–C + NH₃ → B–NH₂ + H–C", "method": "Plane-wave PAW DFT in VASP 6.6.1, at Γ, in fixed periodic cells with one molecule and no spin. The learned potential PET-MAD, with D3(BJ), proposed paths from each bond's roomiest sides, chose the bonds that DFT repeats, and chose the optimiser's steps. r²SCAN+rVV10 converged every minimum and saddle on its own forces at 400 eV, and relaxed down both sides of each saddle. Vibrations, and the energies that an outcome or a doubt quotes, are also at those settings. The other energies are single points at those structures, at 600 eV and with harder PAW datasets for most non-metals, in r²SCAN+rVV10, r²SCAN, rev-vdW-DF2 and PBE0-D3(BJ), of which the last three may prefer other structures. The top and the products were also tried as a triplet and with opposed spins, in r²SCAN+rVV10.", "cells": "The film is modelled by 5 periodic cells, with no surface, which were chosen from 12 for a low energy and a wide gap. Each was built from chosen groups, with no dangling bond, by Wooten, Winer and Weaire's bond switching on our own rough springs, at a chosen 2.3 g/cm³, so its chemistry is assumed, and a deposited film has more defects. The learned potential PET-MAD-S 1.6 then relaxed each, with or without a brief anneal, and kept whichever of 20 or more local disturbances lowered it, and r²SCAN+rVV10 relaxed it to zero stress. Relaxing them broke a few bonds in four of the five, so their gaps and their easiest reactions may be those of defects. This record uses 3 of them, with their atoms relaxed again in VASP.", "atoms_in_a_cell": {"Si": 28, "B": 24, "N": 54, "C": 8, "H": 10}, "check_against_measurements": "These reactions missed our check against the literature, which is thin, and covers only H₂O and H₂ at Si–O, Ge–O, Si–Si and Si–N. With zero-point energies, r²SCAN+rVV10's lowest energies of reaction were 0.5 to 1.6 eV under four measured enthalpies, in silica, a sodium silicate and amorphous silicon, with one sign right. That mean error of 1.1 eV, or 530% of their size, misses both our first mark of 35% and the looser 0.3 eV that replaced it. Looking afterwards, we found each measured value between our lowest and typical ones, so these quickly made cells' most strained bonds are probably weaker than those that such measurements see. Only two of three measured orders were right, as H₂ came out harder to free from silicon than from its nitride. Two barriers met their mark of 25% on average, which says little: H₂'s release from silicon was 36% too high, and SiO₂'s typical barrier for H₂O matched a value that a model only extrapolates from the growth of cracks.", "known_errors": "In 14 such reactions of small molecules, all four functionals put the top too low against CCSD(T), by 0.16 to 0.23 eV on average (12 to 18%). So their agreement doesn't bound the error, and a rate may be 10³ to 10⁴ times too high at 25 °C, though tunnelling would raise the true one. Their energies of reaction were 0.03 to 0.05 eV off (4 to 8%). At 26 bonds in films, none of them a sulphide or selenide, our second DFT code agreed in r²SCAN+rVV10 to about 0.01 eV (1 to 2%). So did a 2×2×2 mesh, but for In₂O₃ and silicon's Si–Si, where it was 0.05 to 0.08 eV higher (3 to 13%). The search can miss the molecule's lowest pose near a bond, which leaves a barrier too low. The rest is by the learned potential. In a cell twice as wide, tops moved by 0.05 eV on average (3%) and products by 0.08 eV (13%), mostly down. The choice of random bonds leaves a typical value unsure by about 0.2 eV (11% of a top, and 27% of an energy of reaction), and a lowest value depends on these cells' few most strained bonds. In eight cases of silicon's compounds with no metal, a search with twice the effort moved no lowest or median top or energy of reaction by over 0.07 eV (7% of their mean size).", "definitions": "The molecule H–Y splits across one of the film's bonds M–X, to give M–Y and X–H. Here M is B, X is C, and Y is the molecule's N. Energies over the free gas include the strain of making room in a cell of fixed volume, which a surface would spare, and which can outweigh the bonds' own energies in a dense film or for a large molecule. The molecule reacts alone, inside the film. A second molecule, a surface, a charge or a radical can lower the barrier greatly. Other reactions, as where H goes to an atom that isn't bonded to M, weren't searched, and may be easier or end lower. These products too may lie lower once they have moved further apart. The top is the path's highest saddle, and the barrier counts from the lowest minimum found before it, which is usually the intact molecule near the bond or bound to M. Its way through the film to that minimum isn't included, and may be the slower step. The potential also proposed other forms of the molecule and of the products near the path's two ends, and the ways between those and the path weren't followed. The energy of reaction is that of the products' lowest form found. Where the film relaxed lower once the gas was taken away, energies count from that. Rates are for one bond, by harmonic transition-state theory, with no tunnelling or back reaction. Only the molecule, M, X and X's own H vibrate, none more softly than 60 cm⁻¹. A prefactor goes with the barrier as given, and so holds the zero-point term. The rate at 1 bar is the rate once there times the chance that a molecule is there, in equilibrium with an ideal gas, and free energies have each gas at 1 bar. The film needn't last at these temperatures.", "search": "The cells have 42 such bonds. The potential searched 24 at random, and 16 more whose tops or products were their cell's lowest in a quicker look at the rest. At the random ones it found a saddle at 16, other bonds reacting too or instead at 7 and products that didn't last at 1. Those counts aren't DFT's. At each bond with a barrier the potential then tried eight more poses of the intact molecule, and any in which the film had moved far or settled was passed over. DFT relaxed the lowest if it looked likely to add at least 0.08 eV and a tenth to the barrier, beyond any lasting change of the film at the path's start. ", "summary_eV": {"the lowest top over the free gas": {"r²SCAN+rVV10": -0.25, "r²SCAN": 0.01, "rev-vdW-DF2": 0.04, "PBE0-D3(BJ)": -0.44}, "the barrier at the bond with the lowest top": {"r²SCAN+rVV10": 1.07, "r²SCAN": 1.04, "rev-vdW-DF2": 1.24, "PBE0-D3(BJ)": 1.05}, "the lowest energy of reaction": {"r²SCAN+rVV10": -2.08, "r²SCAN": -1.8, "rev-vdW-DF2": -1.83, "PBE0-D3(BJ)": -2.1}, "a typical top over the free gas": {"r²SCAN+rVV10": 1.79, "r²SCAN": 2.08, "rev-vdW-DF2": 1.81, "PBE0-D3(BJ)": 1.75, "note": "It's over 3 bonds."}, "a typical barrier": {"r²SCAN+rVV10": 2.96, "r²SCAN": 2.96, "rev-vdW-DF2": 2.9, "PBE0-D3(BJ)": 3.04, "note": "It's over 3 bonds."}, "a typical energy of reaction": {"r²SCAN+rVV10": -0.18, "r²SCAN": 0.1, "rev-vdW-DF2": -0.06, "PBE0-D3(BJ)": -0.22, "note": "It's over 3 bonds."}}, "methods_agree_on": {"the sign of the lowest energy of reaction": true, "the sign of a typical energy of reaction": false, "the order of the bonds' tops": false, "the order of their energies of reaction": false}, "bonds": [{"cell": 1, "atoms_M_and_X": [37, 98], "chosen_for": "being typical", "outcome": "The path has one saddle. The barrier counts from another minimum of the molecule's, which lies 1.40 eV under the path's start. The molecule rests on another atom than M, and the barrier includes its move from there, where it may split more easily.", "over_the_free_gas_and_the_bare_film_eV": {"before the top": {"r²SCAN+rVV10": -1.88, "r²SCAN": -1.61, "rev-vdW-DF2": -1.7, "PBE0-D3(BJ)": -1.94}, "top": {"r²SCAN+rVV10": 2.02, "r²SCAN": 2.32, "rev-vdW-DF2": 1.98, "PBE0-D3(BJ)": 2.08}, "products": {"r²SCAN+rVV10": -0.62, "r²SCAN": -0.34, "rev-vdW-DF2": -0.55, "PBE0-D3(BJ)": -0.58}}, "barrier_eV": {"r²SCAN+rVV10": 3.9, "r²SCAN": 3.92, "rev-vdW-DF2": 3.68, "PBE0-D3(BJ)": 4.01}, "r²SCAN+rVV10": {"zero-point_energies_to_add_eV": {"before the top": 0.14, "top": 0.0, "products": 0.12}, "top's_imaginary_wavenumber_with_the_rest_of_the_film_held_per_cm": 1114, "bare_film": {"M's_neighbours_Å": "N 1.40, N 1.51, C 1.62", "X's_neighbours_Å": "B 1.62, B 1.65, B 1.65, Si 1.84", "angles_at_X_from_M_degrees": [104, 113, 133], "distances_Å": {"M–X": 1.62}, "Bader_charges": {"M": 2.14, "X": -2.61}, "gap_at_Γ_eV": {"r²SCAN+rVV10": 2.67, "PBE0-D3(BJ)": 4.09}}, "before the top": {"distances_Å": {"M–X": 1.6, "M–Y": 3.22, "Y–H": 1.02, "X–H": 3.68}, "Bader_charges": {"M": 2.14, "X": -2.62, "Y": -1.48, "H": 0.44}, "Y's_neighbours_Å": "H 1.02, H 1.03, H 1.06, Si 1.87", "other_bonds_changed": {"made": {"Si–N(Y)": 1}}, "gap_at_Γ_eV": {"r²SCAN+rVV10": 2.56, "PBE0-D3(BJ)": 4.01}}, "top": {"distances_Å": {"M–X": 2.71, "M–Y": 1.5, "Y–H": 1.28, "X–H": 1.41}, "Bader_charges": {"M": 2.28, "X": -2.52, "Y": -1.51, "H": 0.41}, "gap_at_Γ_eV": {"r²SCAN+rVV10": 2.55, "PBE0-D3(BJ)": 4.07}}, "products": {"distances_Å": {"M–X": 2.76, "M–Y": 1.43, "Y–H": 3.13, "X–H": 1.09}, "Bader_charges": {"M": 2.28, "X": -2.08, "Y": -1.58, "H": 0.06}, "Y's_neighbours_Å": "H 1.01, H 1.01, B 1.43", "gap_at_Γ_eV": {"r²SCAN+rVV10": 2.61, "PBE0-D3(BJ)": 4.05}}, "atoms_about_M_at_the_top_Å": "B(M) 0.00 0.00 0.00; N -0.27 -0.93 1.04; N -0.43 0.08 -1.36; N(Y) 0.78 1.17 0.53; H(H) -0.40 1.51 0.88; H -0.44 -1.88 0.71; H 1.36 0.97 1.35; H 1.19 1.87 -0.08; B -0.29 1.43 -2.03; C(X) -1.76 1.65 1.23; Si -0.99 -1.32 -2.29; Si -1.15 -0.79 2.57; N -0.78 2.71 -1.53; B -1.00 1.88 2.61; Si -1.69 2.92 -0.09; N -0.58 0.70 3.36; B -3.25 2.14 1.45; N -0.99 4.31 0.67; N -0.79 3.21 3.14; N -4.47 1.67 0.64; N -3.28 3.50 -0.43; Si -1.76 4.21 2.18; N -3.33 3.33 2.29", "rates": {"25 °C": {"log10_prefactor_per_s": 15.0, "log10_rate_once_there_per_s": -50.9, "log10_rate_at_1_bar_per_s": -50.9, "its_range_over_the_methods": [-52.9, -47.2], "free_energy_of_reaction_eV": -0.05}, "400 °C": {"log10_prefactor_per_s": 14.0, "log10_rate_once_there_per_s": -15.2, "log10_rate_at_1_bar_per_s": -15.2, "its_range_over_the_methods": [-16.1, -13.6], "free_energy_of_reaction_eV": 0.58}, "900 °C": {"log10_prefactor_per_s": 13.7, "log10_rate_once_there_per_s": -3.0, "log10_rate_at_1_bar_per_s": -4.0, "its_range_over_the_methods": [-5.2, -3.8], "free_energy_of_reaction_eV": 1.37}}}}, {"cell": 1, "atoms_M_and_X": [38, 99], "chosen_for": "being typical", "no_result": "r²SCAN+rVV10 gave no result here. Other bonds reacted."}, {"cell": 1, "atoms_M_and_X": [51, 103], "chosen_for": "being typical", "outcome": "The path has one saddle. The barrier counts from another minimum of the molecule's, which lies 0.37 eV under the path's start. The molecule rests on another atom than M, and the barrier includes its move from there, where it may split more easily.", "over_the_free_gas_and_the_bare_film_eV": {"before the top": {"r²SCAN+rVV10": -1.31, "r²SCAN": -1.02, "rev-vdW-DF2": -1.32, "PBE0-D3(BJ)": -1.36}, "top": {"r²SCAN+rVV10": 1.58, "r²SCAN": 1.87, "rev-vdW-DF2": 1.59, "PBE0-D3(BJ)": 1.59}, "products": {"r²SCAN+rVV10": 0.0, "r²SCAN": 0.28, "rev-vdW-DF2": 0.05, "PBE0-D3(BJ)": 0.02}}, "barrier_eV": {"r²SCAN+rVV10": 2.89, "r²SCAN": 2.9, "rev-vdW-DF2": 2.91, "PBE0-D3(BJ)": 2.95}, "r²SCAN+rVV10": {"zero-point_energies_to_add_eV": {"before the top": 0.16, "top": -0.02, "products": 0.13}, "top's_imaginary_wavenumber_with_the_rest_of_the_film_held_per_cm": 1304, "bare_film": {"M's_neighbours_Å": "N 1.43, N 1.44, C 1.55", "X's_neighbours_Å": "B 1.55, B 1.59, Si 1.82, Si 1.90", "angles_at_X_from_M_degrees": [99, 111, 118], "distances_Å": {"M–X": 1.55}, "Bader_charges": {"M": 2.18, "X": -2.74}, "gap_at_Γ_eV": {"r²SCAN+rVV10": 2.67, "PBE0-D3(BJ)": 4.09}}, "before the top": {"distances_Å": {"M–X": 1.55, "M–Y": 4.52, "Y–H": 1.03, "X–H": 4.83}, "Bader_charges": {"M": 2.18, "X": -2.74, "Y": -1.42, "H": 0.48}, "Y's_neighbours_Å": "H 1.03, H 1.03, H 1.04, B 1.61", "other_bonds_changed": {"made": {"B–N(Y)": 1}}, "gap_at_Γ_eV": {"r²SCAN+rVV10": 2.57, "PBE0-D3(BJ)": 4.0}}, "top": {"distances_Å": {"M–X": 2.06, "M–Y": 1.53, "Y–H": 1.36, "X–H": 1.36}, "Bader_charges": {"M": 2.26, "X": -2.45, "Y": -1.55, "H": 0.31}, "gap_at_Γ_eV": {"r²SCAN+rVV10": 2.64, "PBE0-D3(BJ)": 4.07}}, "products": {"distances_Å": {"M–X": 2.64, "M–Y": 1.41, "Y–H": 2.59, "X–H": 1.06}, "Bader_charges": {"M": 2.27, "X": -2.1, "Y": -1.64, "H": 0.0}, "Y's_neighbours_Å": "H 1.01, H 1.02, B 1.41", "gap_at_Γ_eV": {"r²SCAN+rVV10": 2.66, "PBE0-D3(BJ)": 4.08}}, "atoms_about_M_at_the_top_Å": "B(M) 0.00 0.00 0.00; N -0.08 -1.17 0.83; H(H) -0.53 1.19 0.67; N -0.06 -0.10 -1.47; N(Y) 0.83 1.12 0.64; C(X) -1.82 0.86 0.41; H 1.16 1.05 1.60; H 1.23 1.87 0.10; B 0.28 -1.37 -2.10; Si -0.82 -2.45 -0.01; Si -0.90 -1.26 2.30; Si -0.48 1.27 -2.42; B -2.00 1.12 1.95; Si -1.81 2.48 -0.42; H 2.92 -0.14 1.04; N -0.46 2.74 -1.44; N -2.44 -1.95 -0.30; N -1.23 0.34 2.91; Si -3.16 -0.36 -0.09; N -1.92 3.70 0.74; N -3.11 1.91 2.43; N -3.34 3.00 -0.99", "rates": {"25 °C": {"log10_prefactor_per_s": 15.6, "log10_rate_once_there_per_s": -33.3, "log10_rate_at_1_bar_per_s": -33.3, "its_range_over_the_methods": [-34.3, -33.3], "free_energy_of_reaction_eV": 0.6}, "400 °C": {"log10_prefactor_per_s": 14.2, "log10_rate_once_there_per_s": -7.4, "log10_rate_at_1_bar_per_s": -7.6, "its_range_over_the_methods": [-9.2, -7.6], "free_energy_of_reaction_eV": 1.24}, "900 °C": {"log10_prefactor_per_s": 13.9, "log10_rate_once_there_per_s": 1.4, "log10_rate_at_1_bar_per_s": -1.8, "its_range_over_the_methods": [-3.0, -1.8], "free_energy_of_reaction_eV": 2.06}}}}, {"cell": 3, "atoms_M_and_X": [31, 99], "chosen_for": "being typical", "outcome": "The path has one saddle.", "over_the_free_gas_and_the_bare_film_eV": {"before the top": {"r²SCAN+rVV10": -0.33, "r²SCAN": -0.01, "rev-vdW-DF2": -0.24, "PBE0-D3(BJ)": -0.55}, "top": {"r²SCAN+rVV10": 1.76, "r²SCAN": 2.06, "rev-vdW-DF2": 1.88, "PBE0-D3(BJ)": 1.6}, "products": {"r²SCAN+rVV10": 0.08, "r²SCAN": 0.36, "rev-vdW-DF2": 0.32, "PBE0-D3(BJ)": -0.09}}, "barrier_eV": {"r²SCAN+rVV10": 2.08, "r²SCAN": 2.07, "rev-vdW-DF2": 2.12, "PBE0-D3(BJ)": 2.15}, "r²SCAN+rVV10": {"zero-point_energies_to_add_eV": {"before the top": 0.16, "top": 0.06, "products": 0.16}, "top's_imaginary_wavenumber_with_the_rest_of_the_film_held_per_cm": 948, "bare_film": {"M's_neighbours_Å": "N 1.44, N 1.47, C 1.57", "X's_neighbours_Å": "B 1.57, B 1.57, Si 1.83, Si 1.91", "angles_at_X_from_M_degrees": [108, 113, 114], "distances_Å": {"M–X": 1.57}, "Bader_charges": {"M": 2.14, "X": -2.72}, "gap_at_Γ_eV": {"r²SCAN+rVV10": 2.25, "PBE0-D3(BJ)": 3.82}}, "before the top": {"distances_Å": {"M–X": 1.67, "M–Y": 1.58, "Y–H": 1.06, "X–H": 2.92}, "Bader_charges": {"M": 2.16, "X": -2.67, "Y": -1.45, "H": 0.51}, "Y's_neighbours_Å": "H 1.02, H 1.02, H 1.06, B 1.58", "gap_at_Γ_eV": {"r²SCAN+rVV10": 2.91, "PBE0-D3(BJ)": 4.5}}, "top": {"distances_Å": {"M–X": 2.74, "M–Y": 1.45, "Y–H": 1.21, "X–H": 1.62}, "Bader_charges": {"M": 2.28, "X": -2.62, "Y": -1.52, "H": 0.4}, "gap_at_Γ_eV": {"r²SCAN+rVV10": 2.71, "PBE0-D3(BJ)": 4.21}}, "products": {"distances_Å": {"M–X": 2.73, "M–Y": 1.38, "Y–H": 2.42, "X–H": 1.07}, "Bader_charges": {"M": 2.27, "X": -2.11, "Y": -1.61, "H": -0.01}, "Y's_neighbours_Å": "H 1.01, H 1.01, B 1.38", "gap_at_Γ_eV": {"r²SCAN+rVV10": 2.83, "PBE0-D3(BJ)": 4.42}}, "atoms_about_M_at_the_top_Å": "B(M) 0.00 0.00 0.00; N 0.33 1.08 -0.80; N 0.56 -0.41 1.26; N(Y) -1.34 -0.52 -0.22; H(H) -1.58 0.49 0.40; H -1.67 -1.29 0.34; H -1.74 -0.56 -1.16; B 1.12 0.79 1.92; Si 1.30 -1.93 0.93; B -0.48 1.61 -1.93; Si 1.50 2.20 -0.16; C(X) -1.56 1.80 1.36; N 1.24 -2.49 -0.74; N 2.29 1.34 1.19; N 0.38 1.49 3.01; N -1.34 -3.02 -1.26; B -0.99 1.98 2.76; N 0.43 3.53 0.02; Si -3.22 1.20 1.30; Si -1.11 3.49 0.86; N -3.85 -0.13 0.36; H -3.17 -0.83 -2.37; N -3.52 0.47 2.88; N -2.47 4.25 0.12; N -4.28 2.39 0.60; N -1.75 2.96 3.71", "rates": {"25 °C": {"log10_prefactor_per_s": 14.5, "log10_rate_once_there_per_s": -20.6, "log10_rate_at_1_bar_per_s": -25.8, "its_range_over_the_methods": [-31.0, -23.2], "free_energy_of_reaction_eV": 0.71}, "400 °C": {"log10_prefactor_per_s": 13.8, "log10_rate_once_there_per_s": -1.8, "log10_rate_at_1_bar_per_s": -9.1, "its_range_over_the_methods": [-11.3, -7.9], "free_energy_of_reaction_eV": 1.35}, "900 °C": {"log10_prefactor_per_s": 13.6, "log10_rate_once_there_per_s": 4.7, "log10_rate_at_1_bar_per_s": -3.2, "its_range_over_the_methods": [-4.5, -2.5], "free_energy_of_reaction_eV": 2.17}}}}, {"cell": 3, "atoms_M_and_X": [42, 100], "chosen_for": "a low top and low products", "outcome": "The path has one saddle.", "over_the_free_gas_and_the_bare_film_eV": {"before the top": {"r²SCAN+rVV10": -1.33, "r²SCAN": -1.03, "rev-vdW-DF2": -1.21, "PBE0-D3(BJ)": -1.49}, "top": {"r²SCAN+rVV10": -0.25, "r²SCAN": 0.05, "rev-vdW-DF2": -0.08, "PBE0-D3(BJ)": -0.36}, "products": {"r²SCAN+rVV10": -2.08, "r²SCAN": -1.8, "rev-vdW-DF2": -1.83, "PBE0-D3(BJ)": -2.1}}, "barrier_eV": {"r²SCAN+rVV10": 1.08, "r²SCAN": 1.08, "rev-vdW-DF2": 1.12, "PBE0-D3(BJ)": 1.13}, "r²SCAN+rVV10": {"zero-point_energies_to_add_eV": {"before the top": 0.18, "top": 0.05, "products": 0.15}, "top's_imaginary_wavenumber_with_the_rest_of_the_film_held_per_cm": 1004, "bare_film": {"M's_neighbours_Å": "N 1.46, C 1.64, C 1.72", "X's_neighbours_Å": "B 1.63, B 1.64, Si 1.90, Si 1.98", "angles_at_X_from_M_degrees": [91, 117, 121], "distances_Å": {"M–X": 1.64}, "Bader_charges": {"M": 1.93, "X": -2.56}, "gap_at_Γ_eV": {"r²SCAN+rVV10": 2.25, "PBE0-D3(BJ)": 3.82}}, "before the top": {"distances_Å": {"M–X": 1.73, "M–Y": 1.6, "Y–H": 1.03, "X–H": 2.9}, "Bader_charges": {"M": 1.93, "X": -2.52, "Y": -1.44, "H": 0.48}, "Y's_neighbours_Å": "H 1.02, H 1.03, H 1.05, B 1.60", "gap_at_Γ_eV": {"r²SCAN+rVV10": 2.16, "PBE0-D3(BJ)": 3.77}}, "top": {"distances_Å": {"M–X": 2.79, "M–Y": 1.48, "Y–H": 1.21, "X–H": 1.71}, "Bader_charges": {"M": 2.12, "X": -2.51, "Y": -1.56, "H": 0.44}, "gap_at_Γ_eV": {"r²SCAN+rVV10": 2.15, "PBE0-D3(BJ)": 3.61}}, "products": {"distances_Å": {"M–X": 2.99, "M–Y": 1.41, "Y–H": 2.54, "X–H": 1.1}, "Bader_charges": {"M": 2.1, "X": -2.05, "Y": -1.63, "H": 0.03}, "Y's_neighbours_Å": "H 1.01, H 1.01, B 1.41", "gap_at_Γ_eV": {"r²SCAN+rVV10": 2.18, "PBE0-D3(BJ)": 3.77}}, "atoms_about_M_at_the_top_Å": "B(M) 0.00 0.00 0.00; N -1.36 -0.36 0.16; N(Y) 0.65 0.24 1.31; C 0.91 -0.13 -1.34; H(H) 0.79 -0.96 1.36; H 1.52 0.77 1.22; H 0.07 0.49 2.11; Si -1.91 -0.97 -1.34; B 1.71 -1.52 -1.15; B 2.05 1.00 -1.25; B -0.06 -0.27 -2.62; C(X) 0.51 -2.59 0.92; N -1.41 0.25 -2.42; Si -2.32 -0.72 1.51; H -0.93 2.64 -0.65; N -0.87 -2.35 -1.46; N 2.83 1.04 -0.05; B -0.35 -3.14 -0.31; N 2.85 -1.63 -0.25; N -1.45 -1.53 2.88; Si -0.14 -2.83 2.58; Si 2.31 -3.05 0.70; N 3.10 -0.67 2.35; B 2.51 0.21 3.34; N 1.59 -0.49 4.19; N -0.29 -4.55 -0.71; N 1.33 -3.21 3.54; N 2.34 -4.68 0.05", "rates": {"25 °C": {"log10_prefactor_per_s": 14.7, "log10_rate_once_there_per_s": -3.5, "log10_rate_at_1_bar_per_s": -3.5, "its_range_over_the_methods": [-4.4, -3.5], "free_energy_of_reaction_eV": -1.47}, "400 °C": {"log10_prefactor_per_s": 13.8, "log10_rate_once_there_per_s": 5.7, "log10_rate_at_1_bar_per_s": 5.5, "its_range_over_the_methods": [3.6, 5.5], "free_energy_of_reaction_eV": -0.81}, "900 °C": {"log10_prefactor_per_s": 13.5, "log10_rate_once_there_per_s": 8.9, "log10_rate_at_1_bar_per_s": 5.2, "its_range_over_the_methods": [4.0, 5.7], "free_energy_of_reaction_eV": 0.02}}}}, {"cell": 3, "atoms_M_and_X": [42, 101], "chosen_for": "a low top", "outcome": "The path has one saddle.", "over_the_free_gas_and_the_bare_film_eV": {"before the top": {"r²SCAN+rVV10": -1.33, "r²SCAN": -1.03, "rev-vdW-DF2": -1.21, "PBE0-D3(BJ)": -1.49}, "top": {"r²SCAN+rVV10": -0.25, "r²SCAN": 0.01, "rev-vdW-DF2": 0.04, "PBE0-D3(BJ)": -0.44}, "products": {"r²SCAN+rVV10": -1.41, "r²SCAN": -1.15, "rev-vdW-DF2": -1.08, "PBE0-D3(BJ)": -1.54}}, "barrier_eV": {"r²SCAN+rVV10": 1.07, "r²SCAN": 1.04, "rev-vdW-DF2": 1.24, "PBE0-D3(BJ)": 1.05}, "r²SCAN+rVV10": {"zero-point_energies_to_add_eV": {"before the top": 0.17, "top": 0.05, "products": 0.14}, "top's_imaginary_wavenumber_with_the_rest_of_the_film_held_per_cm": 1088, "bare_film": {"M's_neighbours_Å": "N 1.46, C 1.64, C 1.72", "X's_neighbours_Å": "B 1.54, B 1.60, B 1.61, B 1.72", "angles_at_X_from_M_degrees": [87, 109, 119], "distances_Å": {"M–X": 1.72}, "Bader_charges": {"M": 1.93, "X": -2.48}, "gap_at_Γ_eV": {"r²SCAN+rVV10": 2.25, "PBE0-D3(BJ)": 3.82}}, "before the top": {"distances_Å": {"M–X": 1.9, "M–Y": 1.6, "Y–H": 1.05, "X–H": 2.74}, "Bader_charges": {"M": 1.93, "X": -2.4, "Y": -1.44, "H": 0.51}, "Y's_neighbours_Å": "H 1.02, H 1.03, H 1.05, B 1.60", "gap_at_Γ_eV": {"r²SCAN+rVV10": 2.16, "PBE0-D3(BJ)": 3.77}}, "top": {"distances_Å": {"M–X": 2.93, "M–Y": 1.46, "Y–H": 1.24, "X–H": 1.6}, "Bader_charges": {"M": 2.19, "X": -2.44, "Y": -1.52, "H": 0.42}, "gap_at_Γ_eV": {"r²SCAN+rVV10": 1.78, "PBE0-D3(BJ)": 3.34}}, "products": {"distances_Å": {"M–X": 2.93, "M–Y": 1.41, "Y–H": 2.22, "X–H": 1.11}, "Bader_charges": {"M": 2.15, "X": -2.0, "Y": -1.6, "H": 0.03}, "Y's_neighbours_Å": "H 1.01, H 1.01, B 1.41", "gap_at_Γ_eV": {"r²SCAN+rVV10": 2.14, "PBE0-D3(BJ)": 3.75}}, "atoms_about_M_at_the_top_Å": "B(M) 0.00 0.00 0.00; N -1.31 0.37 -0.45; N(Y) 0.74 1.23 0.25; C 0.46 -1.49 0.09; H(H) 0.95 1.26 -0.97; H 0.17 2.05 0.46; H 1.63 1.20 0.71; B -0.34 -2.19 -1.14; Si -2.39 0.17 0.79; Si -0.13 -1.85 1.85; N -1.43 -0.61 2.15; Si -1.76 0.02 -2.05; N -0.78 -1.39 -2.27; B 1.88 -0.49 -2.17; C(X) 1.29 0.86 -2.49; N 2.89 -0.64 -1.10; N 3.15 0.36 1.53; B 0.12 0.72 -3.48; N -1.22 1.24 -3.11; B 0.21 -1.37 -3.29; B 2.24 2.01 -2.13; N 2.98 2.05 -0.90; B 2.59 1.23 2.56; C 1.65 -1.93 -3.00; H -0.81 3.60 -1.41; N 0.08 -0.40 -4.40; N 2.52 3.10 -3.08", "rates": {"25 °C": {"log10_prefactor_per_s": 14.9, "log10_rate_once_there_per_s": -3.3, "log10_rate_at_1_bar_per_s": -3.3, "its_range_over_the_methods": [-6.2, -2.8], "free_energy_of_reaction_eV": -0.81}, "400 °C": {"log10_prefactor_per_s": 13.9, "log10_rate_once_there_per_s": 5.9, "log10_rate_at_1_bar_per_s": 5.7, "its_range_over_the_methods": [3.8, 6.1], "free_energy_of_reaction_eV": -0.15}, "900 °C": {"log10_prefactor_per_s": 13.7, "log10_rate_once_there_per_s": 9.1, "log10_rate_at_1_bar_per_s": 5.5, "its_range_over_the_methods": [4.3, 6.3], "free_energy_of_reaction_eV": 0.68}}}}], "run_times": ["r²SCAN+rVV10 relaxation of the film alone, in VASP, 3 runs (124 atoms): 231 to 258 s each on 16 vCPUs (AMD EPYC, Intel Xeon).", "a search for the reaction's paths with the learned potential PET-MAD and D3(BJ), 3 runs (128 atoms): 3,298 to 4,541 s each on 8 vCPUs (AMD EPYC).", "r²SCAN+rVV10 search for the saddle and its two sides, in VASP, with the learned potential PET-MAD choosing the steps, 6 runs (128 atoms): 1,535 to 6,197 s each on 16 vCPUs (AMD EPYC, Intel Xeon).", "r²SCAN+rVV10 relaxation of the products, in VASP, with the learned potential PET-MAD choosing the steps, 6 runs (128 atoms): 208 to 798 s each on 16 vCPUs (AMD EPYC, Intel Xeon).", "r²SCAN+rVV10 relaxation of the film once the gas is taken out, in VASP, with the learned potential PET-MAD choosing the steps, 6 runs (124 atoms): 153 to 276 s each on 16 vCPUs (AMD EPYC).", "a search for the molecule's other poses with the learned potential PET-MAD and D3(BJ), 5 runs (128 atoms): 102 to 154 s each on 4 vCPUs (AMD EPYC, Intel Xeon).", "single points in r²SCAN+rVV10, then rev-vdW-DF2, then r²SCAN, then PBE0-D3(BJ), in VASP, 18 runs (4 to 128 atoms): 165 to 2,089 s each on 16 vCPUs (AMD EPYC, Intel Xeon).", "r²SCAN+rVV10 vibrations of the reacting atoms, by finite differences, in VASP, 20 runs (124 to 128 atoms): 585 to 1,918 s each on 16 vCPUs (AMD EPYC, Intel Xeon).", "r²SCAN+rVV10 single points with no spin, opposed spins and as a triplet, in VASP, 10 runs (128 atoms): 409 to 1,583 s each on 16 vCPUs (AMD EPYC, Intel Xeon).", "r²SCAN+rVV10 relaxation of the intact molecule, in VASP, with the learned potential PET-MAD choosing the steps (128 atoms): 82 s on 16 vCPUs (AMD EPYC).", "r²SCAN+rVV10 relaxation and vibrations of the free gas, in VASP (4 atoms): 650 s on 16 vCPUs (Intel Xeon)."]}